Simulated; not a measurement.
{"material": "amorphous SiO₂/largely crystalline HfO₂ with an oxide layer of 50% Sr and 50% Zr", "family": "dipole layers between amorphous silica and largely crystalline hafnia", "design": {"dopant": "Zr", "codopant": "Sr", "share": 50}, "added_cations_1e14_per_cm2": {"Sr": 3.63, "Zr": 3.63}, "method": "Learned potentials made this structure. NEP89 quenched the two films, and PET-MAD relaxed them, and then, with every mass set to 25 u, melted the middle of the stack at 5000 K, held it at 3200 K for 4.5 ps, cooled it to 1400 K in 9 ps and then to 100 K, and relaxed it. r²SCAN at 500 eV (PAW, Γ point, dipole correction) then relaxed it for up to 12 steps, towards 0.12 eV/Å. Atoms tagged 0 stayed where the potentials put them, and those tagged 2 moved as one body. The undoped stacks' and crystalline oxides' values were calculated beforehand in the DFT code, with the same PAW files. A threshold shift is the vacuum step of a blank, which is the same stack with a layer of HfO₂, less this stack's.", "check_against_measurements": "This method missed its check: for six elements, differences between mean shifts were 0.32 V off, where 0.25 was allowed and predicting no change gives 0.44. That supports a large change's direction, and not its size. The other quantities are unchecked. Measured with Sr alone, in other stacks: the most negative of five caps of unknown dose (Kirsch et al., Applied Physics Letters, 2008), whose shifts were 0.25 to 0.6 V in size (Sivasubramani et al., VLSI Symposium 2007). No measured shift was compared for Zr.", "limits": "There is no silicon channel, gate metal or fixed charge, and the layer was put at the interface by hand. The potentials have no explicit long-range electrostatics. PET-MAD's energies favour large dipoles more than r²SCAN's do, so it probably exaggerates differences between layers. The slab's free faces can set its gap. The melt's height is fixed by an assumed volume for each oxide, which the added thickness mostly repeats.", "note": "This is one small glass. Its step scatters from glass to glass by 0.6 to 1.2 V, depending on the layer, so only the mean of many is a prediction. A state's shares are as the DFT code divides it among the atoms, and another division would give other shares.", "zero_of_the_shifts": "The blank only adds HfO₂ to HfO₂, which should shift nothing, yet its vacuum step lies 0.26 ± 0.05 V from that of the stack with no layer, for an unknown cause. So the zero of these shifts is unsure by about that much, and those from the blank were mostly more negative than the measured ones.", "threshold_shift_of_all_cells_V": {"mean": -0.602, "standard_error": 0.078, "cells": 128, "mean_from_the_stack_with_no_layer": -0.338}, "r2SCAN": {"vacuum_step_hafnia_less_silica_eV": -1.262, "slab_gap_eV": 3.626, "highest_filled_state_shares": {"Si": 0.03, "O": 0.94, "Hf": 0.0, "Zr": 0.01, "Sr": 0.01}, "lowest_empty_state_shares": {"Si": 0.0, "O": 0.4, "Hf": 0.35, "Zr": 0.23, "Sr": 0.01}, "threshold_shift_V": -0.004, "largest_force_left_eV_per_angstrom": 0.099, "dopants": {"Sr": {"effective_coordination_number": 5.24, "oxygen_bond_angstrom": 2.543, "share_of_its_oxygens_on_Si": 0.59, "share_of_its_oxygens_on_Hf": 0.5}, "Zr": {"effective_coordination_number": 4.92, "oxygen_bond_angstrom": 2.056, "share_of_its_oxygens_on_Si": 0.35, "share_of_its_oxygens_on_Hf": 0.65}}, "Si_O_Si_bridges": 42, "oxygens_on_one_Si": 12, "O_O_bonds": 0}, "structure_from_the_learned_potentials": {"cell_angstrom": [10.5, 10.5, 29.0], "elements": "Si O Si O O O O O O Si O O Si O O O Si O O O Si O O O Si O O O O O Si O Si Si Si Si Si Si O O O O O Si Si O O O Si O O Si O Si Si O O Si O Si O O O O Si O O O O O Si O O O O Hf O O O O Hf O O Hf O Hf Hf O O O O O Hf O Hf O Hf O Hf Hf Hf O Hf O Hf O Hf O Hf O O Hf O O Hf O Hf O O O O O O Hf Hf Hf Hf O O O O Hf O O O O O O O O O Hf O O O O Zr O Sr Zr O O O Zr Sr O O Sr O O O O Zr Sr", "tags": "11010110011110111000000011111010111100011100100100101001100110111001000112222112122212121111211211121212221122211211221112111221122222221111221211111111111111111111", "positions_angstrom": [[10.164, 7.541, 13.129], [1.604, 0.422, 14.777], [9.562, 9.841, 6.456], [9.348, 8.934, 9.745], [8.583, 8.67, 5.848], [0.192, 8.6, 12.031], [3.839, 2.997, 11.289], [3.155, 3.699, 8.011], [9.185, 4.072, 5.751], [4.997, 6.831, 13.002], [3.194, 0.754, 9.819], [9.142, 3.659, 18.363], [9.475, 5.998, 10.771], [2.905, 9.26, 7.744], [4.184, 8.877, 9.908], [9.417, 4.424, 10.733], [2.927, 9.717, 9.289], [1.441, 1.63, 7.446], [7.373, 2.01, 5.93], [2.531, 6.176, 7.461], [7.741, 3.559, 6.382], [5.068, 5.57, 7.74], [2.299, 7.861, 5.52], [6.284, 1.317, 8.202], [3.815, 1.342, 11.228], [1.126, 2.863, 9.719], [0.255, 6.802, 10.166], [5.647, 10.113, 15.402], [0.504, 1.208, 12.272], [8.574, 0.166, 7.473], [9.235, 9.052, 15.608], [7.752, 3.458, 8.038], [5.322, 9.275, 10.961], [7.194, 2.423, 9.201], [2.287, 5.911, 13.733], [1.697, 1.279, 13.379], [7.122, 0.737, 6.946], [2.515, 6.272, 5.843], [0.587, 4.054, 7.466], [5.216, 0.375, 11.407], [6.421, 3.139, 10.379], [3.44, 5.366, 9.909], [2.121, 0.061, 5.542], [1.067, 1.28, 5.878], [7.906, 8.187, 9.591], [4.037, 5.784, 5.366], [10.129, 0.573, 5.543], [1.513, 9.226, 9.895], [3.575, 5.255, 8.295], [0.416, 9.106, 6.968], [0.899, 6.802, 13.904], [7.108, 8.424, 6.547], [8.602, 4.297, 15.542], [5.492, 5.781, 6.18], [1.964, 9.177, 6.417], [6.848, 9.066, 10.463], [8.084, 8.336, 16.478], [1.657, 3.068, 8.183], [7.347, 8.009, 8.106], [3.616, 4.63, 11.34], [8.093, 6.669, 10.183], [6.373, 9.893, 6.387], [5.203, 8.296, 12.251], [3.528, 6.969, 13.722], [0.245, 8.432, 10.41], [0.985, 2.749, 5.168], [1.237, 5.369, 5.295], [2.371, 5.068, 12.329], [6.233, 7.219, 5.914], [6.572, 4.59, 5.854], [0.334, 4.105, 5.866], [3.042, 0.839, 12.547], [0.816, 1.584, 20.068], [2.336, 8.211, 22.011], [0.573, 3.278, 23.826], [4.085, 7.098, 22.298], [5.83, 5.691, 21.812], [0.584, 4.336, 19.899], [1.838, 9.773, 18.245], [7.589, 0.471, 23.763], [5.903, 10.025, 19.703], [4.081, 3.282, 23.824], [0.579, 0.469, 23.769], [4.078, 1.847, 22.3], [2.326, 5.106, 15.124], [0.585, 7.095, 22.304], [8.98, 0.276, 19.623], [7.577, 3.281, 23.822], [4.154, 2.35, 15.757], [8.924, 2.72, 12.934], [9.259, 0.169, 15.331], [6.264, 5.957, 17.555], [9.327, 4.43, 23.399], [5.128, 0.977, 18.363], [5.788, 2.84, 19.403], [2.323, 0.434, 21.814], [0.454, 2.827, 18.398], [6.177, 6.594, 14.01], [9.174, 5.192, 19.804], [2.327, 4.43, 23.399], [5.691, 1.313, 16.374], [5.829, 2.962, 22.004], [0.779, 0.252, 16.636], [4.077, 5.722, 23.766], [0.575, 1.844, 22.297], [4.091, 8.53, 23.826], [8.111, 8.195, 18.612], [0.876, 6.942, 20.192], [5.83, 4.432, 23.393], [7.584, 8.53, 23.824], [5.835, 8.214, 22.003], [5.751, 6.155, 19.529], [1.835, 4.245, 17.706], [9.328, 5.69, 21.818], [2.426, 5.276, 19.523], [9.069, 6.221, 18.082], [9.338, 9.683, 23.395], [9.338, 8.212, 22.011], [4.406, 4.518, 19.364], [7.629, 9.382, 20.463], [7.148, 1.888, 15.028], [0.59, 8.527, 23.832], [0.192, 8.785, 16.275], [7.672, 4.58, 17.262], [2.695, 0.808, 19.462], [7.58, 1.846, 22.293], [5.838, 9.68, 23.394], [7.701, 6.799, 20.171], [4.048, 2.056, 20.257], [5.832, 0.438, 21.812], [7.576, 5.723, 23.771], [7.585, 7.098, 22.298], [4.081, 0.471, 23.768], [2.326, 2.958, 22.014], [9.333, 0.437, 21.808], [2.321, 5.686, 21.816], [0.317, 2.497, 16.143], [5.9, 8.176, 18.79], [9.8, 9.034, 19.129], [7.472, 10.259, 18.253], [0.579, 5.719, 23.776], [2.336, 9.68, 23.4], [7.354, 1.686, 20.155], [9.327, 2.965, 22.006], [8.57, 1.751, 9.911], [9.942, 1.021, 17.97], [9.055, 2.446, 14.875], [7.141, 4.466, 19.607], [5.632, 7.821, 16.102], [2.285, 8.238, 19.488], [3.881, 6.906, 20.201], [1.844, 2.808, 13.902], [4.893, 5.469, 12.016], [2.363, 3.129, 15.83], [6.982, 10.481, 13.523], [2.461, 6.796, 18.13], [9.33, 6.365, 12.382], [7.219, 4.415, 12.242], [2.157, 1.663, 17.642], [9.166, 8.32, 14.126], [3.795, 9.658, 19.966], [6.433, 3.025, 17.481], [10.055, 2.469, 10.974], [0.624, 6.337, 16.592]]}, "structure_after_r2SCAN": {"cell_angstrom": [10.5, 10.5, 29.0], "elements": "Si O Si O O O O O O Si O O Si O O O Si O O O Si O O O Si O O O O O Si O Si Si Si Si Si Si O O O O O Si Si O O O Si O O Si O Si Si O O Si O Si O O O O Si O O O O O Si O O O O Hf O O O O Hf O O Hf O Hf Hf O O O O O Hf O Hf O Hf O Hf Hf Hf O Hf O Hf O Hf O Hf O O Hf O O Hf O Hf O O O O O O Hf Hf Hf Hf O O O O Hf O O O O O O O O O Hf O O O O Zr O Sr Zr O O O Zr Sr O O Sr O O O O Zr Sr", "tags": "11010110011110111000000011111010111100011100100100101001100110111001000112222112122212121111211211121212221122211211221112111221122222221111221211111111111111111111", "positions_angstrom": [[10.174, 7.399, 12.985], [1.507, 0.367, 14.586], [9.562, 9.841, 6.456], [9.417, 8.897, 9.638], [8.583, 8.67, 5.848], [0.199, 8.47, 11.918], [3.854, 2.948, 11.219], [3.155, 3.699, 8.011], [9.185, 4.072, 5.751], [5.032, 6.762, 12.878], [3.222, 0.718, 9.754], [8.926, 3.663, 17.966], [9.499, 5.885, 10.622], [2.905, 9.26, 7.744], [4.277, 8.844, 9.786], [9.369, 4.325, 10.526], [2.972, 9.678, 9.274], [1.441, 1.63, 7.446], [7.373, 2.01, 5.93], [2.531, 6.176, 7.461], [7.741, 3.559, 6.382], [5.068, 5.57, 7.74], [2.299, 7.861, 5.52], [6.284, 1.317, 8.202], [3.844, 1.298, 11.157], [1.172, 2.865, 9.716], [0.272, 6.71, 10.014], [5.439, 10.018, 15.119], [0.477, 1.001, 12.047], [8.574, 0.166, 7.473], [9.081, 8.934, 15.336], [7.752, 3.458, 8.038], [5.372, 9.237, 10.871], [7.189, 2.409, 9.189], [2.317, 5.862, 13.625], [1.632, 1.175, 13.164], [7.122, 0.737, 6.946], [2.515, 6.272, 5.843], [0.587, 4.054, 7.466], [5.237, 0.324, 11.335], [6.434, 3.104, 10.386], [3.449, 5.381, 9.891], [2.121, 0.061, 5.542], [1.067, 1.28, 5.878], [7.961, 8.176, 9.563], [4.037, 5.784, 5.366], [10.129, 0.573, 5.543], [1.602, 9.12, 9.902], [3.575, 5.255, 8.295], [0.416, 9.106, 6.968], [0.935, 6.759, 13.803], [7.108, 8.424, 6.547], [8.303, 4.2, 15.143], [5.492, 5.781, 6.18], [1.964, 9.177, 6.417], [6.935, 9.063, 10.47], [7.833, 8.326, 16.139], [1.657, 3.068, 8.183], [7.347, 8.009, 8.106], [3.638, 4.571, 11.274], [8.126, 6.663, 10.151], [6.373, 9.893, 6.387], [5.21, 8.224, 12.13], [3.574, 6.908, 13.637], [0.291, 8.332, 10.304], [0.985, 2.749, 5.168], [1.237, 5.369, 5.295], [2.387, 5.034, 12.23], [6.233, 7.219, 5.914], [6.572, 4.59, 5.854], [0.334, 4.105, 5.866], [3.037, 0.758, 12.436], [0.568, 1.575, 19.715], [2.097, 8.212, 21.63], [0.334, 3.278, 23.445], [3.846, 7.098, 21.917], [5.592, 5.692, 21.431], [0.339, 4.344, 19.533], [1.654, 9.722, 17.922], [7.35, 0.471, 23.382], [5.652, 9.987, 19.355], [3.842, 3.282, 23.444], [0.341, 0.469, 23.388], [3.84, 1.847, 21.919], [2.323, 5.014, 14.976], [0.346, 7.095, 21.924], [8.726, 0.281, 19.256], [7.338, 3.281, 23.441], [4.025, 2.247, 15.444], [8.964, 2.641, 12.726], [9.133, 0.04, 15.0], [5.976, 5.89, 17.195], [9.089, 4.431, 23.018], [4.883, 0.943, 18.04], [5.563, 2.823, 19.037], [2.085, 0.435, 21.434], [0.226, 2.815, 18.058], [6.214, 6.545, 13.884], [8.934, 5.182, 19.428], [2.088, 4.43, 23.019], [5.554, 1.209, 16.074], [5.59, 2.963, 21.624], [0.588, 0.156, 16.376], [3.839, 5.722, 23.385], [0.336, 1.845, 21.916], [3.852, 8.53, 23.445], [7.88, 8.192, 18.247], [0.614, 6.943, 19.814], [5.591, 4.432, 23.013], [7.346, 8.531, 23.443], [5.597, 8.215, 21.622], [5.529, 6.13, 19.169], [1.688, 4.16, 17.426], [9.089, 5.691, 21.438], [2.226, 5.225, 19.183], [8.801, 6.205, 17.691], [9.099, 9.683, 23.014], [9.1, 8.213, 21.63], [4.195, 4.496, 19.029], [7.398, 9.377, 20.086], [7.006, 1.747, 14.709], [0.351, 8.528, 23.451], [0.01, 8.671, 16.047], [7.43, 4.568, 16.876], [2.474, 0.774, 19.14], [7.342, 1.847, 21.912], [5.599, 9.68, 23.014], [7.476, 6.787, 19.795], [3.798, 2.055, 19.887], [5.594, 0.438, 21.431], [7.337, 5.723, 23.391], [7.346, 7.098, 21.918], [3.843, 0.471, 23.387], [2.087, 2.959, 21.633], [9.095, 0.438, 21.427], [2.082, 5.687, 21.435], [0.139, 2.501, 15.84], [5.667, 8.148, 18.426], [9.559, 9.046, 18.744], [7.221, 10.27, 17.884], [0.34, 5.72, 23.396], [2.098, 9.68, 23.019], [7.132, 1.696, 19.79], [9.088, 2.965, 21.625], [8.548, 1.666, 9.821], [9.712, 1.007, 17.601], [8.918, 2.329, 14.645], [6.912, 4.451, 19.232], [5.268, 7.776, 15.862], [2.069, 8.187, 19.158], [3.659, 6.887, 19.835], [1.715, 2.727, 13.626], [4.925, 5.385, 11.944], [2.239, 3.011, 15.555], [6.944, 10.258, 13.347], [2.259, 6.75, 17.792], [9.448, 6.149, 12.261], [7.259, 4.375, 12.278], [1.938, 1.611, 17.323], [9.075, 8.127, 13.903], [3.572, 9.63, 19.642], [6.244, 2.979, 17.133], [10.038, 2.378, 10.865], [0.442, 6.215, 16.314]]}, "run_times": ["melt and quench of 2 cells with the learned potential PET-MAD, 64 runs (164 atoms): 3,184 to 4,962 s each on 4 vCPUs (AMD EPYC, Intel Xeon).", "r²SCAN relaxation, 128 runs (164 atoms): 120 to 1,260 s each on 16 vCPUs (AMD EPYC, Intel Xeon).", "HSE06 single point, 4 runs (164 atoms): 461 to 1,024 s each on 16 vCPUs (AMD EPYC, Intel Xeon)."]}